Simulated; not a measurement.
{"title": "Selective deposition: binding and first reactions of Hf(OtBu)₄ [tetrakis(tert-butoxo)hafnium] on a disordered RuO₂ layer on Ru(0001), with 3.8 OH per nm² (a model of ruthenium's native oxide)", "notation": "A star marks what is bound to the surface. OtBu is tert-butoxo.", "series": [{"series": "Selective deposition: Hf(OtBu)₄ [tetrakis(tert-butoxo)hafnium] on each surface", "what_changes": "the surface"}, {"series": "Selective deposition: each precursor on a disordered RuO₂ layer on Ru(0001), with 3.8 OH per nm² (a model of ruthenium's native oxide)", "what_changes": "the precursor"}], "method": {"slab": "The slab has 3 atomic layers of the metal, of which the lowest is held at the bulk's places, under 16 formula units of RuO₂ that a learned potential cooled from 1400 K. r²SCAN+rVV10 chose the places of three split water molecules, and then relaxed shaken forms and the potential's annealed ones, until 60 further shakes gained under 0.02 eV. For this record DFT relaxed all but the 25 held atoms of the slab's 132 (Ru₉₁H₆O₃₅), in a periodic cell of 13.49 by 13.49 Å at 120° (1.57 nm²) that is 32.5 Å high.", "dft": "Plane-wave PAW DFT, with a cutoff of 540 eV (around which the plane waves fade out), the single k-point (0.25, 0.25), Gaussian smearing of 0.2 eV and a dipole correction. Each gas is one molecule in a box, at the same cutoff. Structures were converged on r²SCAN+rVV10's own forces, to 0.03 eV/Å unless a doubt says otherwise, by our optimiser, in which a learned potential only chooses the next point. Each energy is then a single point with a search for lower electronic states, magnetic ones included. The values in optB88-vdW, rev-vdW-DF2 and RPBE are such single points on r²SCAN+rVV10's structures, and not those methods' own minima or saddles. RPBE has no dispersion term, so can put a state that dispersion binds, as it does a large adsorbed molecule, far too high.", "search_for_poses": "Poses of the whole molecule were proposed by the learned potential PET-MAD-S 1.6.0, the learned potential PET-OMat-S 1.0.0 and another learned potential, from 320 starts and by brief heating. DFT relaxed 7 of the lowest. The bound state is the lowest that stayed whole, of those and of the reactions' own starts, and a lower one may exist.", "search_for_reactions": "The sorts of reaction were chosen by rule, from the molecule's groups and the face's sites. Each was searched with the potential PET-MAD (PET-MAD-S 1.6, learned from r²SCAN without spin), with D3(BJ) added, from many docked starts at a few sites of each kind and from the lowest poses, by climbing from half-made bonds and by driving them. DFT followed the likeliest paths of the likeliest sorts, going by their tops and by how firmly their products are held. A product is its own path's, and a lower one may lie at another site. No barrier was searched for between the gas, the bound state and a path's own start, unless its outcome or doubts say so. A lower path, or another reaction altogether, may exist.", "warnings": "The optimiser's points go through the program's interface for dynamics, which can warn of a trajectory's energy whenever the search jumps to an unrelated structure. A real change of electronic state at a given structure shows against its single point, and is then listed as a doubt.", "states": "All of these are r²SCAN+rVV10's, unless a key names another method. An atom's number is its place in the cell, and a bonded neighbour is any atom within about 1.3 times the sum of the covalent radii, which at a saddle can be a mere contact. Energies count from the surface before the step, with any arriving gas far away. An imaginary wavenumber is from DFT's curvature along a direction that the optimiser's model gave, so its size is a lower limit. Atoms' moments are Hirshfeld's. Where a molecule has no bound empty level, its LUMO is a state of its box. The dipole is the whole cell's, and is positive where its positive end is on top. Positions are those of the molecule and the atoms that hold it, with the vacuum along +z."}, "known_errors": ["This method's transition states missed our check against measurements: r²SCAN+rVV10 put 18 of 19, mostly of small molecules on silicon and metals, lower against the gas than experiments do, and was off by 0.38 eV on average (76% of their mean size, or 3.7 decades in a rate at 250 °C), and rev-vdW-DF2 by 0.30 eV (59%). A second check judged r²SCAN+rVV10's mean errors by pass marks that we fixed beforehand. Its measurements are mostly of small molecules, and its desorptions mostly of weakly bound ones, near 200 K. The 55 free-energy barriers to desorption from metals were 22% off, mostly too high, which passes, but is no better than guessing one value for all (rev-vdW-DF2 was 30% off, mostly too low, and misses). Without Au and Ag r²SCAN+rVV10's error is 32%, which would miss. The 31 on bare oxides and graphite were 18% off, which passes (rev-vdW-DF2 was 29% off, and misses). The 20 prefactors of desorption were 1.5 decades off, mostly too high, which only just passes, but is no better than guessing one value for all. The 16 free-energy barriers to a first reaction on metals were 26% off, mostly too low, which misses (rev-vdW-DF2 was 26% off, mostly too low, and misses). The 14 free-energy barriers to a layer's decomposition on metals were 51% off, mostly too high, which misses, and is no better than guessing one value for all (rev-vdW-DF2 was 50% off, and misses). The worst was four times too high, in a perfect layer that left its fragments no free site, and 3 more layers gave no value. The 10 chances that a precursor reacts at a collision were 4.2 decades off, too high in 8, which misses, and is no better than guessing one value for all (rev-vdW-DF2 was 4.0 decades off, too high in 8, and misses). About half of those references are our estimates from the dose that saturates a face, whereas the calculation is for its best site. The 12 chances that H₂ or CH₄ reacts at a collision with a metal were 1.6 decades off, too high in 12, which passes (rev-vdW-DF2 was 1.0 decades off, too high in 10, and passes). The 43 full layers' densities were 27% off, which misses. On metals the outcome was right for 42 of 43 molecules that react on heating, and 18 of 27 that leave whole, which misses. Another 5 of its slowest cases hadn't ended. No rate was checked for a precursor of Mo, Ru or Hf, on a native oxide, or for any precursor on a layer.", "In r²SCAN+rVV10, 39 bound states moved by 0.02 eV on average (1% of the binding), and by 0.2 eV at most. The tops of 34 fastest reactions moved by 0.11 eV (11% of the barrier): four were lower by 0.1 to 0.5 eV, and three were higher, the worst by 0.8 and 1.2 eV. Once a slower reaction's top fell by 0.5 eV, which made it the fastest. Both searches share their potentials and their rules for sites, so they can miss the same path.", "Outside the rates, energies are electronic ones, extrapolated to no smearing, with no zero-point, thermal or entropy terms and no spin–orbit coupling. They hold for this slab and coverage, and the slab's size wasn't varied for this case.", "The face is one ideal slab, without steps, defects or impurities other than any that its description names, and it carries one such molecule in each cell.", "These are calculated steps on ideal slabs, and no forecast of whether or where a film grows, even where the methods agree. A rule that we built on such steps called 22 of 50 published cases of selective deposition rightly (44%), where always saying “no selectivity” gets 25."], "binding": {"value": {"quantity": "adsorption energy, which is negative where it binds. With its sign turned it's the barrier to desorption, if none lies in the way of adsorption", "eV": {"r²SCAN+rVV10": -2.21, "optB88-vdW": -2.19, "rev-vdW-DF2": -1.71, "RPBE": 0.88}, "agreement": "The slab's 3 methods with dispersion agree on the sign, and span 0.50 eV, or 23% of r²SCAN+rVV10's value. RPBE, without dispersion, has the opposite sign to r²SCAN+rVV10."}, "relaxed_poses_above_the_lowest_in_r²SCAN+rVV10_eV": "0.00 (it reacted), 0.04 (it reacted), 0.31, 0.35 (it reacted), 0.48, 0.60, 0.71. These are the relaxations' own energies, before any search for a lower magnetic state.", "held_by": "1 bond between its Hf and the face's O and 2 hydrogen bonds between its O and the face's H", "shortest_distances_Å": {"its Hf to the face's O": 2.29, "its O to the face's H": 1.48}, "its_most_stretched_bond": "Hf–O, by 5%", "states": {"the surface alone": {"bonded_neighbours_Å": {"O124": "H125 0.97, Ru100 1.90", "H126": "O123 0.97"}, "bader_charges_e": {"O124": -0.98, "H126": 0.59}, "moments_muB": {"cell": -3.83, "O124": -0.15, "H126": 0.0}, "work_function_eV": 5.54, "cell's_moment_by_method_muB": {"r²SCAN+rVV10": 3.8, "rev-vdW-DF2": 0.0, "optB88-vdW": 0.0, "RPBE": 0.4}, "dipole_e_Å": -0.24}, "the free molecule": {"bonded_neighbours_Å": {"Hf133": "O138 1.92, O180 1.92, O152 1.92, O166 1.92", "O166": "C163 1.41, Hf133 1.92"}, "bader_charges_e": {"Hf133": 2.64, "O166": -1.26}, "homo_lumo_gap_eV": {"r²SCAN+rVV10": 5.77}}, "the bound molecule": {"bonded_neighbours_Å": {"O124": "H125 0.97, Ru100 1.98, Hf133 2.29", "H126": "O123 1.03", "Hf133": "O180 1.92, O138 1.93, O166 2.01, O152 2.02, O124 2.29", "O166": "C163 1.44, Hf133 2.01"}, "bader_charges_e": {"O124": -1.14, "H126": 0.65, "Hf133": 2.68, "O166": -1.22, "sum over the atoms from the gas": 0.15}, "moments_muB": {"cell": -3.73, "O124": -0.07, "H126": 0.0, "Hf133": 0.0, "O166": 0.0}, "work_function_eV": 4.96, "dipole_e_Å": 0.27}}, "vibrations": {"method": "r²SCAN+rVV10, harmonic, with imaginary wavenumbers written as negative", "moving_atoms": "C16H39HfO6", "zero_point_energy_less_the_reactants_eV": 0.02, "wavenumbers_per_cm": [3629, 3132, 3123, 3114, 3114, 3112, 3111, 3110, 3107, 3106, 3106, 3102, 3102, 3101, 3100, 3099, 3098, 3097, 3096, 3095, 3094, 3093, 3088, 3082, 3079, 3030, 3026, 3025, 3024, 3023, 3021, 3019, 3018, 3015, 3011, 3005, 3000, 2466, 2387, 1511, 1508, 1506, 1505, 1494, 1493, 1491, 1491, 1487, 1486, 1485, 1484, 1479, 1476, 1475, 1474, 1473, 1471, 1469, 1468, 1461, 1461, 1459, 1456, 1407, 1405, 1404, 1402, 1379, 1379, 1378, 1377, 1376, 1374, 1374, 1369, 1275, 1262, 1259, 1257, 1253, 1249, 1248, 1245, 1225, 1219, 1196, 1195, 1189, 1147, 1115, 1059, 1056, 1051, 1049, 1047, 1043, 1040, 1039, 1039, 1038, 1022, 958, 953, 950, 945, 932, 926, 919, 919, 917, 914, 912, 909, 907, 906, 832, 794, 789, 783, 778, 669, 574, 541, 531, 530, 517, 488, 484, 476, 474, 470, 468, 466, 461, 433, 409, 385, 372, 364, 361, 358, 353, 351, 345, 327, 312, 312, 302, 292, 285, 280, 278, 276, 262, 262, 258, 251, 241, 233, 232, 226, 213, 203, 195, 179, 157, 134, 125, 119, 113, 100, 96, 89, 84, 80, 78, 67, 64, 61, 55, 50, 42, 37, 23, 21, 19]}, "positions_Å": "Ru100 5.80 6.03 13.48; O123 4.31 7.07 14.33; O124 5.71 4.86 15.07; H125 6.45 4.23 15.07; H126 4.37 7.05 15.35; Hf133 4.93 5.00 17.22; C134 2.33 5.80 20.26; C135 3.71 5.15 20.33; C136 3.59 3.73 20.88; C137 4.65 5.96 21.22; O138 4.25 5.09 19.02; H139 1.87 5.83 21.24; H140 2.41 6.82 19.88; H141 1.69 5.24 19.58; H142 2.89 3.14 20.29; H143 3.22 3.75 21.91; H144 4.56 3.23 20.87; H145 5.63 5.48 21.27; H146 4.25 6.04 22.23; H147 4.78 6.97 20.82; C148 1.59 2.76 17.41; C149 2.93 2.58 16.72; C150 2.77 1.82 15.41; C151 3.94 1.85 17.60; O152 3.46 3.88 16.41; H153 0.91 3.32 16.77; H154 1.13 1.79 17.63; H155 1.71 3.30 18.35; H156 2.50 0.78 15.59; H157 2.00 2.26 14.78; H158 3.73 1.87 14.89; H159 4.88 1.72 17.06; H160 4.14 2.42 18.52; H161 3.57 0.87 17.89; C162 4.17 8.70 18.31; C163 5.22 8.20 17.33; C164 5.41 9.22 16.20; C165 6.55 7.94 18.01; O166 4.76 6.95 16.77; H167 4.48 9.65 18.75; H168 3.22 8.85 17.80; H169 4.03 7.97 19.10; H170 4.46 9.39 15.68; H171 6.15 8.86 15.48; H172 5.77 10.16 16.63; H173 6.95 8.85 18.46; H174 6.43 7.20 18.81; H175 7.28 7.56 17.29; C176 7.66 3.77 19.69; C177 7.83 3.73 18.17; C178 8.07 2.30 17.70; C179 8.98 4.64 17.74; O180 6.64 4.20 17.57; H181 8.55 3.39 20.19; H182 7.48 4.80 20.02; H183 6.80 3.17 19.98; H184 9.01 1.91 18.09; H185 8.10 2.27 16.61; H186 7.26 1.65 18.03; H187 9.93 4.30 18.16; H188 8.80 5.66 18.09; H189 9.06 4.66 16.65"}, "notes_on_the_binding": ["In optB88-vdW the atoms' moments differ much from r²SCAN+rVV10's in the surface alone and the bound molecule.", "In rev-vdW-DF2 the atoms' moments differ much from r²SCAN+rVV10's in the surface alone and the bound molecule.", "In RPBE the atoms' moments differ much from r²SCAN+rVV10's in the surface alone and the bound molecule."], "reactions": [{"sort": "exchange of its OtBu with the face's O–H", "equation": "O–H* + Hf(OtBu)₄ → O–Hf(OtBu)₃* + tBuOH", "reacting_bonds": {"where_the_path's_search_began": "at an OH bonded to two Ru, with that group's own hydrogen", "bonds_to_form": ["H126–O166", "Hf133–O123"], "bonds_to_break": ["O123–H126"], "bonds_free_to_break_or_stay": ["Hf133–O166"]}, "outcome": "No saddle was found. The path rose to a shallow minimum 0.04 eV above its start. So as far as it was followed, the step needs only the rise to the products apart. The rest of the way to the gas wasn't calculated. At the path's start a proton had already moved. Driven back in DFT, that met no clear barrier.", "doubts": ["Some of these results are doubtful; see the notes after them."], "values": [{"quantity": "reaction energy with all the products on the surface, from the reactants apart"}, {"quantity": "reaction energy with the by-product in the gas, from the reactants apart", "eV": {"r²SCAN+rVV10": -1.86, "optB88-vdW": -1.86, "rev-vdW-DF2": -1.51, "RPBE": 0.14}, "agreement": "The slab's 3 methods with dispersion agree on the sign, and span 0.35 eV, or 19% of r²SCAN+rVV10's value. RPBE, without dispersion, has the opposite sign to r²SCAN+rVV10."}, {"quantity": "desorption energy of the by-product, which includes the surface's relaxation afterwards, with no barrier searched for"}], "notes": ["In optB88-vdW the atoms' moments differ much from r²SCAN+rVV10's in the surface before the step, the path's start, the path's end and the surface after the step.", "In rev-vdW-DF2 the atoms' moments differ much from r²SCAN+rVV10's in the surface before the step, the path's start, the path's end and the surface after the step.", "In RPBE the atoms' moments differ much from r²SCAN+rVV10's in the surface before the step, the path's start, the path's end and the surface after the step."], "states": [{"state": "the path's start", "is": "a minimum", "energy_eV": -2.47, "lengths_Å": {"H126–O166": 1.02, "Hf133–O123": 3.29, "O123–H126": 1.46, "Hf133–O166": 2.24}, "bonded_neighbours_Å": {"O123": "Ru106 1.92, Ru100 1.95", "H126": "O166 1.02", "Hf133": "O138 1.91, O180 1.92, O152 1.98, O124 2.13, O166 2.24", "O166": "H126 1.02, C163 1.46, Hf133 2.24"}, "bader_charges_e": {"O123": -0.96, "H126": 0.64, "Hf133": 2.68, "O166": -1.23, "sum over the atoms from the gas": 0.2}, "moments_muB": {"cell": -4.14, "O123": -0.03, "H126": 0.0, "Hf133": 0.0, "O166": 0.0}, "work_function_eV": 4.85, "dipole_e_Å": 0.36, "other_bonds_since_the_reactants": "O124–Hf133 formed"}, {"state": "the path's end", "is": "a minimum", "energy_eV": -2.44, "lengths_Å": {"H126–O166": 0.98, "Hf133–O123": 2.45, "O123–H126": 1.64, "Hf133–O166": 2.38}, "bonded_neighbours_Å": {"O123": "Ru106 1.96, Ru100 1.97, Hf133 2.45", "H126": "O166 0.98", "Hf133": "O138 1.91, O180 1.93, O152 2.00, O124 2.16, O166 2.38, O123 2.45", "O166": "H126 0.98, C163 1.45, Hf133 2.38"}, "bader_charges_e": {"O123": -1.04, "H126": 0.62, "Hf133": 2.7, "O166": -1.2}, "moments_muB": {"cell": -4.03, "O123": -0.01, "H126": 0.0, "Hf133": 0.0, "O166": 0.0}, "work_function_eV": 5.09, "dipole_e_Å": 0.16, "other_bonds_since_the_reactants": "O124–Hf133 formed"}, {"state": "the surface after the step", "is": "a minimum", "lengths_Å": {"Hf133–O123": 2.2}, "bonded_neighbours_Å": {"O123": "Ru106 1.98, Ru100 1.99, Hf133 2.20", "Hf133": "O138 1.90, O180 1.93, O152 1.99, O124 2.17, O123 2.20, O90 2.60"}, "bader_charges_e": {"O123": -1.03, "Hf133": 2.68}, "moments_muB": {"cell": -4.08, "O123": 0.0, "Hf133": 0.0}, "work_function_eV": 5.48, "cell's_moment_by_method_muB": {"r²SCAN+rVV10": 4.1, "rev-vdW-DF2": 0.4, "optB88-vdW": 0.6, "RPBE": 0.7}, "dipole_e_Å": -0.19, "other_bonds_since_the_reactants": "O90–Hf133 and O124–Hf133 formed"}, {"state": "the leaving gas", "is": "a molecule of C₄H₁₀O", "lengths_Å": {"H126–O166": 0.96}, "bonded_neighbours_Å": {"H126": "O166 0.96", "O166": "H126 0.96, C163 1.44"}, "bader_charges_e": {"H126": 0.55, "O166": -1.11}, "homo_lumo_gap_eV": {"r²SCAN+rVV10": 6.25}}], "positions_Å": {"the surface after the step": "O90 2.21 4.98 14.64; Ru100 5.76 6.01 13.46; Ru106 2.69 6.45 13.26; O123 4.23 6.82 14.44; O124 5.64 4.81 15.02; Hf133 4.10 5.64 16.30; C134 6.99 8.24 17.72; C135 6.50 6.85 18.13; C136 6.18 6.79 19.62; C137 7.51 5.78 17.74; O138 5.29 6.60 17.42; H139 7.92 8.48 18.24; H140 7.16 8.27 16.65; H141 6.24 8.99 17.98; H142 5.44 7.55 19.88; H143 7.08 6.97 20.21; H144 5.78 5.81 19.88; H145 7.13 4.79 17.99; H146 8.46 5.94 18.25; H147 7.69 5.81 16.66; C148 2.30 8.82 17.01; C149 1.67 7.49 17.41; C150 0.19 7.46 17.05; C151 1.87 7.23 18.90; O152 2.32 6.44 16.70; H153 2.17 8.98 15.94; H154 1.84 9.65 17.54; H155 3.37 8.81 17.24; H156 -0.37 8.22 17.61; H157 0.06 7.65 15.98; H158 -0.23 6.48 17.28; H159 1.46 6.26 19.17; H160 2.94 7.23 19.14; H161 1.38 8.00 19.50; C176 2.72 2.03 15.92; C177 3.64 2.46 17.06; C178 4.98 1.73 16.97; C179 2.97 2.18 18.40; O180 3.88 3.85 16.97; H181 2.54 0.95 15.94; H182 1.76 2.55 15.98; H183 3.17 2.29 14.95; H184 4.84 0.65 17.06; H185 5.65 2.06 17.77; H186 5.47 1.93 16.02; H187 2.75 1.12 18.52; H188 2.03 2.74 18.47; H189 3.62 2.50 19.22"}, "notes_on_the_results": {"doubts": ["Another proposed path, which might be lower, came to nothing in DFT. Its search ran out of time."]}}], "other_sorts_that_were_searched": [{"sort": "scission of its Hf–OtBu bond", "equation": "Hf(OtBu)₄ → Hf(OtBu)₃* + OtBu*", "outcome": "The potential ranked it behind those above, so DFT didn't follow it."}, {"sort": "scission of one of its C–H bonds", "equation": "Hf(OtBu)₄ → C₁₆H₃₅HfO₄* + H*, by C–H scission", "outcome": "The potential ranked it behind those above, so DFT didn't follow it."}], "rates": {"about": "Rates are by transition-state theory, from each named method's energies on r²SCAN+rVV10's structures, with a value for each temperature. The spread is the range of the methods' logarithms. rev-vdW-DF2 and optB88-vdW are close kin, so their agreement shows little. Gases are ideal, with their translation, rigid rotation, symmetry number and spin. Calculated vibrations are r²SCAN+rVV10's harmonic ones, of the whole molecule and of the surface's light atoms that it engages. A small imaginary one counts as real, and any under 50 cm⁻¹ is raised to that. Every site is taken to cover 0.2 nm², to match the calculated one, to ignore its neighbours and to trap each molecule that strikes it while it's empty. Desorption follows from that by detailed balance. “At once” marks a constant over kT/h, about 10¹³ s⁻¹, where this theory fails and no spread is given. A reaction's rate is how fast an unreacted site is converted for good, if that were its only reaction. A product can fall back until its by-product leaves, or until a further step uses it up, which is assumed to take a second. Only the time that a site spends unreacted is counted, so a rate can exceed that step's. The rate includes the wait for a molecule, so it can't exceed the collisions, and methods that all reach that limit may still differ on the barrier. Tunnelling, other conformers and a weakly bound molecule's free gliding are left out, so the spread isn't the whole error. These are single steps on an ideal face, and not rates of growth.", "celsius": [150, 250, 350, 450], "gas_pressure_Pa": 10, "log10_collisions_with_a_site_per_second": [4.1, 4.0, 4.0, 4.0], "the_whole_molecule": {"vibrations": "calculated", "entropy_of_adsorption_J_per_mol_K_at_250_C_and_1_bar": -273, "desorption": {"log10_prefactor_per_second_at_250_C": 22.1, "arrhenius_activation_energy_eV_at_250_C": {"r²SCAN+rVV10": 2.19, "rev-vdW-DF2": 1.69, "optB88-vdW": 2.17}, "log10_rate_constant_per_second": {"r²SCAN+rVV10": [-4.0, 1.0, 4.4, 6.8], "rev-vdW-DF2": [1.9, 5.8, 8.4, 10.2], "optB88-vdW": [-3.8, 1.1, 4.5, 6.9], "spread": [5.9, 4.8, 4.0, 3.4]}}, "log10_share_of_sites_taken_if_it_did_not_react": {"r²SCAN+rVV10": [0.0, 0.0, -0.5, -2.8], "rev-vdW-DF2": [0.0, -1.8, -4.4, -6.3], "optB88-vdW": [0.0, 0.0, -0.6, -2.9], "spread": [0.0, 1.8, 3.9, 3.5]}}, "reactions": [{"equation": "O–H* + Hf(OtBu)₄ → O–Hf(OtBu)₃* + tBuOH", "note": "Its energy rises all the way to its products, with no transition state.", "vibrations": "calculated", "desorption_of_its_by_product": {"log10_rate_constant_per_second": {"r²SCAN+rVV10": [12.3, "at once", "at once", "at once"], "rev-vdW-DF2": ["at once", "at once", "at once", "at once"], "optB88-vdW": [11.5, 12.7, "at once", "at once"]}}, "log10_chance_that_a_colliding_molecule_reacts_before_it_leaves": {"r²SCAN+rVV10": [0.0, 0.0, 0.0, 0.0], "rev-vdW-DF2": [0.0, 0.0, 0.0, 0.0], "optB88-vdW": [0.0, 0.0, 0.0, 0.0], "spread": [0.0, 0.0, 0.0, 0.0]}, "log10_rate_per_site_per_second": {"r²SCAN+rVV10": [4.1, 4.0, 4.0, 4.0], "rev-vdW-DF2": [4.1, 4.0, 4.0, 4.0], "optB88-vdW": [4.1, 4.0, 4.0, 4.0], "spread": [0.0, 0.0, 0.0, 0.0]}}]}, "notes_on_the_results": {"doubts": ["This is one patch of 1.6 nm², whose sites differ from each other and from other patches', and it has many forms of much the same energy. Its thickness and oxygen content were set, and not calculated. In r²SCAN+rVV10 some of its Ru have weak moments, which weren't checked against a measurement."]}, "run_times": ["placing of the adsorbate's starts, by geometry alone: 14 s on 4 vCPUs (Intel Xeon).", "relaxations with a learned potential, and not DFT, 2 runs (189 atoms): 2 to 76 s each on one shared H100.", "anneals by molecular dynamics, and relaxations with a learned potential, and not DFT, 2 runs (174 to 189 atoms): 29 to 68 s each on one shared H100.", "search for poses with the learned potential PET-MAD-S 1.6.0 and D3 (189 atoms): 2,881 s on 16 vCPUs (AMD EPYC).", "search for poses with the learned potential PET-OMat-S 1.0.0 and D3 (189 atoms): 2,067 s on 16 vCPUs (Intel Xeon).", "a run of the DFT code that needed more memory, 25 runs (132 to 174 atoms): 941 to 4,485 s each on 16 vCPUs (AMD EPYC, Intel Xeon).", "r²SCAN+rVV10 relaxation, with the learned potential PET-MAD choosing the steps, 3 runs (132 to 174 atoms): 566 to 2,179 s each on 32 vCPUs (AMD EPYC, Intel Xeon).", "r²SCAN+rVV10 single point, with a search for lower electronic states, 7 runs (132 to 189 atoms): 1,209 to 2,580 s each on 16 vCPUs (AMD EPYC, Intel Xeon).", "r²SCAN+rVV10 relaxation of a molecule in the DFT code, with the learned potential PET-MAD choosing the steps (57 atoms): 172 s on 16 vCPUs (AMD EPYC).", "r²SCAN+rVV10 single point of a molecule in the DFT code, with a search for lower electronic states (57 atoms): 72 s on 16 vCPUs (AMD EPYC).", "r²SCAN+rVV10 relaxation, with the learned potential PET-MAD choosing the steps, 7 runs (132 to 189 atoms): 82 to 129 s each on one H100.", "search for the step's paths with the learned potential PET-MAD and D3(BJ), 3 runs (189 atoms): 4,938 to 11,729 s each on 32 vCPUs (Intel Xeon).", "r²SCAN+rVV10 search for saddles and their ends in the DFT code, with the learned potential PET-MAD choosing the steps, 7 runs (189 atoms): 9,165 to 54,965 s each on 16 vCPUs (AMD EPYC, Intel Xeon).", "r²SCAN+rVV10 relaxation of a molecule in the DFT code, with the learned potential PET-MAD choosing the steps (15 atoms): 70 s on 8 vCPUs (Intel Xeon).", "r²SCAN+rVV10 single point of a molecule in the DFT code, with a search for lower electronic states (15 atoms): 105 s on 8 vCPUs (Intel Xeon).", "rev-vdW-DF2 single point of a molecule in the DFT code, with a search for lower electronic states (57 atoms): 38 s on 16 vCPUs (AMD EPYC).", "optB88-vdW single point of a molecule in the DFT code, with a search for lower electronic states (57 atoms): 37 s on 16 vCPUs (AMD EPYC).", "RPBE single point of a molecule in the DFT code, with a search for lower electronic states (57 atoms): 27 s on 16 vCPUs (AMD EPYC).", "rev-vdW-DF2 single point of a molecule in the DFT code, with a search for lower electronic states (15 atoms): 24 s on 8 vCPUs (Intel Xeon).", "optB88-vdW single point of a molecule in the DFT code, with a search for lower electronic states (15 atoms): 24 s on 8 vCPUs (Intel Xeon).", "RPBE single point of a molecule in the DFT code, with a search for lower electronic states (15 atoms): 15 s on 8 vCPUs (Intel Xeon).", "rev-vdW-DF2 single point, with a search for lower electronic states, 2 runs (132 to 189 atoms): 700 to 776 s each on 16 vCPUs (AMD EPYC).", "optB88-vdW single point, with a search for lower electronic states, 2 runs (132 to 189 atoms): 1,033 to 1,224 s each on 16 vCPUs (AMD EPYC).", "RPBE single point, with a search for lower electronic states, 2 runs (132 to 189 atoms): 958 to 1,178 s each on 16 vCPUs (AMD EPYC).", "rev-vdW-DF2 single points on 3 structures in the DFT code, with a search for lower electronic states (189 atoms): 3,893 s on 16 vCPUs (Intel Xeon).", "optB88-vdW single points on 3 structures in the DFT code, with a search for lower electronic states (189 atoms): 3,684 s on 16 vCPUs (Intel Xeon).", "RPBE single points on 3 structures in the DFT code, with a search for lower electronic states (189 atoms): 7,149 s on 16 vCPUs (Intel Xeon).", "r²SCAN+rVV10 relaxation, with the learned potential PET-MAD choosing the steps (189 atoms): 3,763 s on 16 vCPUs (Intel Xeon).", "r²SCAN+rVV10 force constants by finite differences in the DFT code, 44 runs (57 to 189 atoms): 1,674 to 10,408 s each on 16 vCPUs (AMD EPYC, Intel Xeon).", "r²SCAN+rVV10 force constants by finite differences in the DFT code, 22 runs (132 to 174 atoms): 1,178 to 4,316 s each on 32 vCPUs (AMD EPYC, Intel Xeon).", "r²SCAN+rVV10 force constants by finite differences in the DFT code (15 atoms): 400 s on 8 vCPUs (AMD EPYC)."]}